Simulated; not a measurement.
{"step": "Hf(cyclo[CCHCHCHCH])Cp(NH)* → Hf(cyclo[CCHCHCHCH])(NH)* + (Cp)*", "abbreviations": {"Cp": "cyclopentadienyl, C5H5"}, "face": "HfN(100)", "about": "Part of a network of reactions for the thermal atomic layer deposition of HfN on itself. The slab was cut from the crystal at rev-vdW-DF2's lattice (a = 4.529 Å), and is 6.9 Å thick, with its lowest 50% of atoms held and Hf and N outermost. In rev-vdW-DF2 it had the lowest surface energy of 6 endings with the film's own formula, of 6 low-index faces that aren't polar, each in its smallest cell. In rev-vdW-DF2's tests of this slab with Cl, CO and an adatom, a finer k-mesh than the energies' moved an energy of adsorption by up to 0.02 eV (1.1%), a wider cell (where the site was the same) by 0.01 eV (0.6%), and more held layers by 0.07 eV (3.0%), where the percentages are of those energies' mean size. Its low work function can bring the program's warning of density in the vacuum, but 7.5 Å more vacuum moved the energies of NH₃, NH₂ and Br by at most 0.001 eV (0.1% of their binding). Vibrations are taken on a rigid slab, so by the reduced mass the stretch of a bond to one of its N, other than H's, can be a quarter or more too low.", "method": "Plane-wave PAW DFT in our DFT code. rev-vdW-DF2 made the structures and vibrations, from starts that learned potentials proposed, and r²SCAN+rVV10, optB88-vdW and RPBE are single points on those structures. optB88-vdW is close kin to rev-vdW-DF2, so their agreement shows little, and RPBE has no dispersion, so it binds large fragments too weakly. A star marks what is adsorbed. Each fragment is alone in its cell on a clean face, where a film that grows is crowded and rough. Energies are electronic, with no zero-point energy unless they say so. The slab is Hf60N60, with its lowest 60 atoms held, in a cell of 1.54 nm² by 25 Å, with a dipole correction. Its k-mesh is 2×2 shifted for structures and 3×3 shifted for energies, which are extrapolated from a Gaussian smearing of 0.2 eV. Each energy had a search for lower electronic states. rev-vdW-DF2's also tested for a magnet, and the other methods have spin only where it found one. Wavenumbers are with the slab held still, so by the reduced mass the stretch of a bond to one of its atoms is too low, by up to about half where that atom is much the lighter. Reactants and products are each at their lowest found, and apart, from runs that aren't among those timed here. Atoms count as bonded within 1.22 times the sum of their covalent radii plus 0.1 Å, and hollows of different stacking aren't told apart.", "search": "The learned potential PET-MAD began 32 scans, and refined the lowest, which it also tried at 24 other places. Another learned potential climbed from 32 copies of the lowest tops. DFT tried 2 of the lowest paths, and a lower one may exist. Moves between sites and conformers are taken to be faster than the step. One calculator jumped between all these structures, which is the likely cause of any warning on its trajectory's energy.", "known_errors": ["Against 15 barriers of small molecules on Ru, Rh, Ir and NiAl, derived from measurements (three are those of functionals that match molecular beams, one of them RPBE), the mean absolute error was 0.41 eV (46% of the mean size) in rev-vdW-DF2, 0.50 (55%) in r²SCAN+rVV10, 0.35 (39%) in optB88-vdW and 0.16 (18%) in RPBE. On average rev-vdW-DF2 put the 7 from the gas 0.56 eV (77%) too low, the 5 splittings on the surface 0.29 eV (31%) too low and the 3 recombinations 0.28 eV (22%) too high. In rev-vdW-DF2, 29 differences between them of over 0.2 eV (0.87 on average) were 58% off, and 86% had the right sign. So rev-vdW-DF2 missed our pass mark (0.2 eV and 25%, with differences under 50% off and 85% right in sign). RPBE met it. Trends between faces are barely tested. No measured case had a halogen, a precursor or a large ligand, or was on Mo or a silicide.", "In all 26 whole reactions that were checked against tabulated enthalpies (of metal halides, carbonyls and RuO₄), all four methods put the way from the gaseous precursor to the film too far uphill, by a mean 1.6 to 1.9 eV a molecule (47% to 57% of the mean size). Their spread doesn't show this error, and how it's shared among the steps is unknown.", "A random 162 steps were searched again on PET-MAD alone, about three times as hard and from another seed. In rev-vdW-DF2 its top was over 0.1 eV lower (about 14% of a typical barrier) in 24, and that much higher in 11. Only 10 of the lower ones were converged saddles that lead to the products, and those were at most 0.5 eV lower.", "As a test of the program alone, VASP made r²SCAN+rVV10 single points on the same structures for 1099 steps of smaller fragments without spin. Its barriers differed from our DFT code's by a mean 0.004 eV (0.6% of their mean size), and by at most 0.03."], "outcome": "The top is a saddle that was converged on DFT's forces, with a negative curvature along its mode. DFT relaxations from its two sides gave the structures before and after it. Those could stop at 0.05 eV/Å, so either may be a shelf and no true minimum.", "top_above_the_reactants_eV": {"rev-vdW-DF2": 0.91, "r²SCAN+rVV10": 0.76, "optB88-vdW": 0.87, "RPBE": 0.94, "range": "0.18 eV, 21% of their mean size (0.15 eV without RPBE)"}, "reaction_energy_eV": {"rev-vdW-DF2": 0.63, "r²SCAN+rVV10": 0.52, "optB88-vdW": 0.57, "RPBE": 0.49, "range": "0.14 eV, 25% of their mean size (0.11 eV without RPBE)", "signs": "agree"}, "rates": {"about": "By transition-state theory, at kT/h over the highest in free energy of the top and the two sides, with no tunnelling, diffusion or count of equivalent paths. Where two fragments meet, a constant is per site, and is to be multiplied by both coverages. The adsorbate's atoms vibrate harmonically on a rigid slab, with imaginary modes and those under 50 cm⁻¹ raised to that, which understates the entropy of what is loosely bound.", "°C": [200, 300, 400], "forward": {"rev-vdW-DF2_zero_point_change_to_the_top_eV": -0.05, "rev-vdW-DF2_prefactor_over_the_top_at_300_°C_per_s": "2.3e+12", "log10_rate_constant_per_s": {"rev-vdW-DF2": [3.1, 4.8, 5.9], "r²SCAN+rVV10": [4.8, 6.1, 7.1], "optB88-vdW": [3.5, 5.1, 6.2], "RPBE": [2.8, 4.5, 5.7], "range": [2.0, 1.6, 1.4], "range_without_RPBE": [1.7, 1.3, 1.2]}}, "backward": {"rev-vdW-DF2_zero_point_change_to_the_top_eV": -0.03, "rev-vdW-DF2_prefactor_over_the_top_at_300_°C_per_s": "5.6e+11", "log10_rate_constant_per_s": {"rev-vdW-DF2": [9.0, 9.5, 9.9], "r²SCAN+rVV10": [9.5, 9.9, 10.2], "optB88-vdW": [8.8, 9.3, 9.7], "RPBE": [7.3, 8.1, 8.6], "range": [2.2, 1.8, 1.6], "range_without_RPBE": [0.7, 0.6, 0.5]}}}, "in_rev-vdW-DF2": {"apart": {"Hf(cyclo[CCHCHCHCH])Cp(NH)*": "Hf to 4 Hf and 1 N; C to 1 Hf; N to 1 Hf", "Hf(cyclo[CCHCHCHCH])(NH)*": "Hf to 4 Hf and 1 N; C to 1 Hf; N to 1 Hf", "(Cp)*": "C to 1 Hf (×2)"}, "along_the_path": {"before": {"eV_against_the_top_on_the_structures_mesh": -0.55, "parting_Hf1–C8_Å": 2.45, "bonded": "Hf to 4 Hf and 1 N; C to 1 Hf (×4); N to 1 Hf"}, "top": {"eV_against_the_top_on_the_structures_mesh": 0.0, "parting_Hf1–C8_Å": 3.16, "bonded": "Hf to 4 Hf and 1 N; C to 1 Hf (×3); N to 1 Hf"}, "after": {"eV_against_the_top_on_the_structures_mesh": -0.24, "parting_Hf1–C8_Å": 4.0, "bonded": "Hf to 4 Hf and 1 N; C to 1 Hf (×4); N to 1 Hf"}}, "at_the_top": {"bonds_to_the_slab_Å": {"Hf1–N(s)": [2.16], "Hf1–Hf(s)": [3.06, 3.23, 3.23, 3.24], "C6–Hf(s)": [2.75], "C8–Hf(s)": [2.65], "C12–Hf(s)": [2.3], "N21–Hf(s)": [2.14]}, "own_bonds_Å": {"C2–C4": 1.43, "C4–C6": 1.41, "C6–C8": 1.45, "C2–C10": 1.41, "C8–C10": 1.45, "Hf1–C12": 2.41, "Hf1–C13": 2.43, "C12–C13": 1.45, "Hf1–C15": 2.53, "C13–C15": 1.43, "Hf1–C17": 2.55, "C15–C17": 1.42, "Hf1–C19": 2.47, "C12–C19": 1.44, "C17–C19": 1.43, "Hf1–N21": 2.0}, "bader_charge_e": -1.39, "bader_charges_e": {"Hf1": 1.74, "C2": -0.13, "C4": -0.13, "C6": -0.18, "C8": -0.24, "C10": -0.14, "C12": -0.56, "C13": -0.23, "C15": -0.17, "C17": -0.18, "C19": -0.19, "N21": -1.48}, "work_function_eV": {"clean": 2.87, "with_it": 3.21}, "d_band_centre_of_the_bonded_atoms_when_clean_eV": 1.44, "moment_of_the_cell_μB": 0.72, "largest_move_of_a_slab_atom_Å": 0.25, "wavenumbers_cm-1": "125i 54 62 77 99 108 135 144 164 171 184 213 244 259 308 346 400 422 566 569 581 591 628 656 664 676 707 751 754 769 797 806 835 838 840 842 848 954 977 997 1004 1029 1038 1043 1074 1092 1138 1209 1250 1283 1315 1347 1365 1383 1391 1401 2893 3074 3074 3078 3090 3104 3106 3118 3127 3437", "structure_Å": "Hf1 0.00 0.00 2.19; C2 -4.29 3.27 2.55; H3 -4.74 4.26 2.68; C4 -5.00 2.04 2.50; H5 -6.08 1.92 2.59; C6 -4.06 0.99 2.46; H7 -4.27 -0.07 2.66; C8 -2.72 1.56 2.52; H9 -1.97 1.07 3.15; C10 -2.91 2.99 2.56; H11 -2.12 3.72 2.79; C12 1.56 1.83 2.33; C13 2.22 0.67 2.91; H14 3.10 0.19 2.50; C15 1.59 0.30 4.13; H16 1.87 -0.53 4.78; C17 0.53 1.22 4.37; H18 -0.13 1.22 5.23; C19 0.53 2.15 3.29; H20 -0.18 2.96 3.18; N21 -1.03 -1.72 2.23; H22 -1.42 -2.44 2.84; Hf(s) -1.16 -1.92 0.10; Hf(s) 2.04 -1.11 -0.06; Hf(s) -1.97 1.31 -0.01; Hf(s) 1.26 2.10 0.07; N(s) 0.03 0.09 0.03; Hf(s) -5.01 0.50 -0.07"}}, "notes": ["Whatever has over nine atoms other than H is in a wider cell than the rest. Each energy is taken against its own cell's clean slab."], "run_times": ["a search for a fragment's poses with the learned potential PET-MAD (142 atoms): 1,352 s on 16 vCPUs (AMD EPYC).", "a search for a step's saddles with the learned potential PET-MAD (142 atoms): 3,463 s on 16 vCPUs (AMD EPYC).", "rev-vdW-DF2 search for a saddle and its ends in our DFT code, with the learned potential PET-MAD choosing the steps, 2 runs (142 atoms): 4,539 to 5,863 s each on 16 vCPUs (Intel Xeon).", "rev-vdW-DF2 relaxation of a slab in our DFT code (120 atoms): 125 s on 16 vCPUs (AMD EPYC).", "a run of our DFT code that needed more memory (120 atoms): 1,107 s on 16 vCPUs (Intel Xeon).", "rev-vdW-DF2 single point on a slab in our DFT code, with a search for lower electronic states, 2 runs (120 to 142 atoms): 928 to 1,329 s each on 32 vCPUs (AMD EPYC).", "r²SCAN+rVV10 single point on a slab in our DFT code, with a search for lower electronic states (120 atoms): 899 s on 16 vCPUs (Intel Xeon).", "optB88-vdW single point on a slab in our DFT code, with a search for lower electronic states (120 atoms): 219 s on 16 vCPUs (AMD EPYC).", "RPBE single point on a slab in our DFT code, with a search for lower electronic states (120 atoms): 162 s on 16 vCPUs (AMD EPYC).", "rev-vdW-DF2 single point on a slab in our DFT code, with a search for lower electronic states (120 atoms): 70 s on 16 vCPUs (AMD EPYC).", "searches for saddles and their ends with a learned potential, and not DFT (142 atoms): 47 s on one shared H100.", "r²SCAN+rVV10 single point on a slab in our DFT code, with a search for lower electronic states (142 atoms): 1,715 s on 32 vCPUs (AMD EPYC).", "optB88-vdW single point on a slab in our DFT code, with a search for lower electronic states (142 atoms): 829 s on 32 vCPUs (AMD EPYC).", "RPBE single point on a slab in our DFT code, with a search for lower electronic states (142 atoms): 711 s on 32 vCPUs (Intel Xeon).", "rev-vdW-DF2 force constants of an adsorbate by finite differences in our DFT code, 4 runs (142 atoms): 2,626 to 4,330 s each on 16 vCPUs (AMD EPYC, Intel Xeon)."]}